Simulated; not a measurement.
{"formula": "ZrTi3Fe2", "space_group": "P4/mmm", "property": "electric field gradients and quadrupole couplings", "method": {"name": "r²SCAN", "program": "dft", "known_error": "In our tests on 74 crystals, none a known magnet or with a U, 83 quadrupole couplings lay typically 10% from the measured ones, but small ones can be far off, and in four salts with nearly degenerate d orbitals Fe's Mössbauer splittings were mostly 1.6 to 3 times too large."}, "notes": ["The gradients are for atoms at rest. Vzz is the tensor's principal value of largest size. A coupling is the size of eQVzz/h, for the isotope's tabulated quadrupole moment Q (Stone, IAEA, INDC(NDS)-0833, 2021). A site's number counts its element's sites in the structure's order.", "The gradients are those of the magnetic state, whose order, uneven filling of the orbitals or slight distortion can give a site a gradient or an asymmetry that the structure's symmetry forbids. Where it makes a site's atoms differ, the largest is given. An NQR line leaves out the hyperfine field of that order, which would split it.", "The remaining notes are on the crystal's structure and ground state.", "r²SCAN puts the magnetic metals Cr, Fe and Co too low in energy beside many of their compounds, so one that has been made can seem unstable, most of all where that element is among its competing phases.", "r²SCAN can give a metal moments that are too large, or that the real one lacks, and can choose the wrong order."], "caution": "Some of these results are doubtful; see the notes after them.", "structure": {"cell": {"a": 3.036, "c": 10.119}, "sites": [["Zr", "1a", 0, 0, 0], ["Ti", "1d", 0.5, 0.5, 0.5], ["Ti", "2h", 0.5, 0.5, 0.2149], ["Fe", "2g", 0, 0, 0.3521]], "relaxed_in": "r²SCAN", "starting_structure": "a calculated one from the Alexandria database"}, "values": {"sites": {"Zr": {"Vzz_1e21_V_per_m2": -3.4, "asymmetry": 0.0, "isotope": "91Zr", "quadrupole_coupling_size_MHz": 14.4, "highest_NQR_line_MHz": 4.33}, "Ti1": {"Vzz_1e21_V_per_m2": -0.25, "asymmetry": 0.0, "Vzz_axis": "along c (towards a neighbouring Ti)", "isotope": "49Ti", "quadrupole_coupling_size_MHz": 1.52, "highest_NQR_line_MHz": 0.325}, "Ti2": {"Vzz_1e21_V_per_m2": 1.18, "asymmetry": 0.0, "Vzz_axis": "along c", "isotope": "49Ti", "quadrupole_coupling_size_MHz": 7.06, "highest_NQR_line_MHz": 1.51}, "Fe": {"Vzz_1e21_V_per_m2": -0.04}}}, "ground_state": {"method": "r²SCAN", "program": "dft", "energy_above_hull_meV_per_atom": 58, "magnetic_order": "ferrimagnetic"}, "notes_on_the_results": {"notes": ["At Zr and Fe, a coarser mesh of k-points may change the gradient by up to a quarter, or by 0.04 × 10²¹ V/m² where it is small.", "At Fe the asymmetry comes out as 0.00. Only Vzz is given as a value, and it shows only that the gradient is near zero, since in a metal so small a one may be mostly the k-mesh's noise."]}, "run_times": {"this_property": ["r²SCAN single point with electric field gradients, 2 runs (6 atoms, spin-polarised): 41 s (1,936 k-points) and 80 s (4,332 k-points) on 16 vCPUs (Intel Xeon)."]}}